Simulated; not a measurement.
{"formula": "Fe2Ni9Sb", "space_group": "P4/mmm", "property": "electric field gradients and quadrupole couplings", "method": {"name": "r²SCAN", "program": "our DFT code", "known_error": "In our tests on 74 crystals, none a known magnet or with a U, 83 quadrupole couplings lay typically 10% from the measured ones, but small ones can be far off, and in four salts with nearly degenerate d orbitals Fe's Mössbauer splittings were mostly 1.6 to 3 times too large."}, "notes": ["The gradients are for atoms at rest. Vzz is the tensor's principal value of largest size. A coupling is the size of eQVzz/h, for the isotope's tabulated quadrupole moment Q (Stone, IAEA, INDC(NDS)-0833, 2021). A site's number counts its element's sites in the structure's order.", "Spin–orbit coupling is left out, which can move the gradients at and beside Sb. In our tests it moved some heavy elements' by next to nothing, and Bi's in Bi₂Se₃ by over half.", "The gradient at Ni1, Ni2, Ni3 and Ni4 is less sure than the known error says. In our repeats of gradients over 0.3 × 10²¹ V/m² that passed our other checks, our DFT code's and VASP's sizes differed by over a quarter at 17 of 48 sites of Ni and 12 of 44 of Ir, against 4% of all others.", "The gradients are those of the magnetic state, whose order, uneven filling of the orbitals or slight distortion can give a site a gradient or an asymmetry that the structure's symmetry forbids. Where it makes a site's atoms differ, the largest is given. An NQR line leaves out the hyperfine field of that order, which would split it.", "The remaining notes are on the crystal's structure and ground state.", "r²SCAN puts the magnetic metals Cr, Fe and Co too low in energy beside many of their compounds, so one that has been made can seem unstable, most of all where that element is among its competing phases.", "r²SCAN can give a metal moments that are too large, or that the real one lacks, and can choose the wrong order."], "caution": "Some of these results are doubtful; see the notes after them.", "structure": {"cell": {"a": 3.587, "c": 10.686}, "sites": [["Fe", "2g", 0, 0, 0.3405], ["Ni", "1c", 0.5, 0.5, 0], ["Ni", "2e", 0, 0.5, 0.5], ["Ni", "2h", 0.5, 0.5, 0.3387], ["Ni", "4i", 0, 0.5, 0.1803], ["Sb", "1a", 0, 0, 0]], "relaxed_in": "r²SCAN", "starting_structure": "a calculated one from the Alexandria database"}, "values": {"sites": {"Fe": {"Vzz_1e21_V_per_m2": -0.13, "asymmetry": 0.0}, "Ni1": {"Vzz_1e21_V_per_m2": -4.66, "asymmetry": 0.0, "isotope": "61Ni", "quadrupole_coupling_size_MHz": 18.3, "highest_NQR_line_MHz": 9.13}, "Ni2": {"Vzz_1e21_V_per_m2": 0.79, "asymmetry": 0.19, "isotope": "61Ni", "quadrupole_coupling_size_MHz": 3.08, "highest_NQR_line_MHz": 1.55}, "Ni3": {"Vzz_1e21_V_per_m2": 0.17, "asymmetry": 0.0, "isotope": "61Ni", "quadrupole_coupling_size_MHz": 0.665, "highest_NQR_line_MHz": 0.333}, "Ni4": {"Vzz_1e21_V_per_m2": -2.31, "asymmetry": 0.85, "isotope": "61Ni", "quadrupole_coupling_size_MHz": 9.07, "highest_NQR_line_MHz": 5.05}, "Sb": {"Vzz_1e21_V_per_m2": 6.6, "asymmetry": 0.0, "Vzz_axis": "along c", "isotope": "121Sb", "quadrupole_coupling_size_MHz": 86.6, "highest_NQR_line_MHz": 26.0}}}, "ground_state": {"method": "r²SCAN", "program": "our DFT code", "energy_above_hull_meV_per_atom": 27, "magnetic_order": "antiferromagnetic", "kind_of_order_is_decided_in_this_method": false}, "notes_on_the_results": {"notes": ["By Löwdin's projections, Sb's p orbital along the axis of Vzz holds 1.23 electrons, and the two across it 1.23 each on average. These counts move charge from anions to cations, so they compare only between sites with like neighbours, and to about 0.03 electron. In our tests an imbalance of under 0.2 electron followed the gradient poorly.", "At Fe, Ni1, Ni2, Ni3 and Ni4, a coarser mesh of k-points may change the gradient by up to a quarter, or by 0.04 × 10²¹ V/m² where it is small.", "Where the asymmetry is near 1, Vzz's sign and axis say little.", "The remaining notes are on the crystal's structure and ground state.", "The magnetic order is undecided, since the lowest states are too close to rank with confidence."]}, "run_times": {"this_property": ["Our DFT code, r²SCAN single point with electric field gradients, 2 runs (24 atoms, spin-polarised): 74 s (392 k-points) and 1.7 min (676 k-points) on 16 vCPUs (AMD EPYC).", "Our DFT code, r²SCAN single point (24 atoms, 392 k-points, spin-polarised): 92 s on 16 vCPUs (AMD EPYC).", "Together these used 71 vCPU-minutes."]}}